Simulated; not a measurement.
{"formula": "Ba3Mn2ZrO9", "space_group": "P6_3/mmc", "property": "lattice thermal conductivity", "of": {"temperature_K": 300}, "method": {"name": "the phonons' Boltzmann equation with three-phonon, four-phonon and isotope scattering but none by spins, and wave-like tunnelling between branches, on forces from r²SCAN+U", "program": "The DFT code, phono3py 4.13 and FourPhonon 1.3, with our own scripts for the force constants", "known_error": "In our test of r²SCAN near 300 K on 44 crystals that are bonded in three dimensions, it lay typically 13% above single crystals' measured values and 50% above polycrystals', and one in ten was off by a factor of 2. None of those was a metal or a magnet, or held hydrogen."}, "notes": ["The crystal is taken as perfectly ordered, and any mixing of its elements on one kind of site, as in a solid solution, would usually lower the conductivity, and greatly if their masses differ widely.", "The conductivity is a mean over directions, for the perfect lattice as it is at 0 K, whether or not that survives to this temperature.", "The force constants were fitted to the forces in 44 randomly displaced supercells, with Born charges found by perturbation theory with PBEsol+U, on the crystal as relaxed in that, with a U of 3.9 eV on Mn.", "The forces are those of the antiferromagnetic state that was calculated, at 0 K. Heat that the spins carry is left out, and so is their scattering of phonons. That scattering would lower the lattice's part, above all where the spins are disordered. In our test at 300 K, MnF₂, MnO and MnTe, and NiO and Fe₂O₃ with a U, came out at 0.7 to 1.4 times their measured conductivities, but Cr₂O₃ at 3.4 times.", "The strongest bonds set the cubic forces' share, which says little of a loosely held atom.", "The carriers' medians are weighted by the heat that each mode carries, and that of the free path needn't be the product of the other two. These medians follow whichever modes still carry the heat, so more scattering can raise them.", "Branches are counted from the lowest at each wavevector.", "The phonons' mesh has 147 wavevectors, and a listed mode's share of the heat is that of all its equivalent wavevectors together. The modes nearest Γ also stand for the longer waves that the mesh misses, so their shares, and those of the lowest frequencies, depend on the mesh.", "Tunnelling between branches is in the conductivity, and is left out of the shares of the heat and of the medians.", "An element's sites are numbered in the order in which the structure lists them.", "The heat capacity and the diffusivity too are the vibrations' alone.", "Wavevectors q are in the reciprocal axes of the conventional cell.", "The remaining notes are on the crystal's structure and ground state.", "In our tests on oxides, the gap in r²SCAN with a U missed measured ones by 0.5 eV on average, and was about as often too wide as too narrow.", "r²SCAN+U can choose the wrong magnetic order, or give one to a crystal that really has none."], "values": {"conductivity_W_per_m_K": 5.8, "conductivity_by_axis_W_per_m_K": {"a": 5.8, "b": 5.8, "c": 5.9}, "isotopically_pure_conductivity_W_per_m_K": 5.9, "conductivity_in_100_nm_grains_W_per_m_K": 3.8, "conductivity_by_axis_within_one_100_nm_grain_W_per_m_K": {"a": 3.8, "b": 3.8, "c": 4.0}, "frequency_below_which_heat_is_carried_in_100_nm_grains_cm-1": {"50%": 77, "90%": 316}, "percent_of_heat_by_the_lowest_three_branches_in_100_nm_grains": 40, "lattice_thermal_diffusivity_mm2_per_s": 2.4, "isochoric_heat_capacity_MJ_per_m3_K": 2.47, "heat_carriers": {"median_free_path_nm": 51, "median_speed_km_per_s": 3.1, "median_lifetime_ps": 14, "percent_of_heat_capacity_that_carries_half_the_heat": 0.57}, "frequency_below_which_heat_is_carried_cm-1": {"50%": 60, "90%": 242}, "percent_of_heat_by_frequency_cm-1": {"0 to 50": 26, "50 to 100": 47, "100 to 150": 5, "150 to 200": 8, "200 to 250": 4, "250 to 300": 2, "300 to 350": 3, "over 350": 4}, "percent_of_heat_by_branch": {"1": 16, "2": 19, "3": 21, "4": 3, "5": 9, "6": 1, "7 to 90": 31}, "modes_that_carry_the_most_heat": [{"branch": 3, "at": "q = (1/7, 0, 0)", "equivalent_wavevectors": 6, "frequency_cm-1": 60, "speed_km_per_s": 5.8, "lifetime_ps": 25, "percent_of_heat": 12.5}, {"branch": 5, "at": "q = (1/7, 0, 1/3)", "equivalent_wavevectors": 12, "frequency_cm-1": 73, "speed_km_per_s": 4.8, "lifetime_ps": 14, "percent_of_heat": 7.7}, {"branch": 2, "at": "q = (1/7, 0, 1/3)", "equivalent_wavevectors": 12, "frequency_cm-1": 45, "speed_km_per_s": 3.2, "lifetime_ps": 26, "percent_of_heat": 6.5}, {"branch": 3, "at": "q = (0, 0, 1/3)", "equivalent_wavevectors": 2, "frequency_cm-1": 52, "speed_km_per_s": 5.7, "lifetime_ps": 41, "percent_of_heat": 6.3}, {"branch": 2, "at": "q = (1/7, 0, 0)", "equivalent_wavevectors": 6, "frequency_cm-1": 35, "speed_km_per_s": 3.4, "lifetime_ps": 36, "percent_of_heat": 6.3}, {"branch": 1, "at": "q = (1/7, 0, 1/3)", "equivalent_wavevectors": 12, "frequency_cm-1": 44, "speed_km_per_s": 3.3, "lifetime_ps": 22, "percent_of_heat": 5.8}, {"branch": 1, "at": "q = (1/7, 0, 0)", "equivalent_wavevectors": 6, "frequency_cm-1": 32, "speed_km_per_s": 3.2, "lifetime_ps": 32, "percent_of_heat": 5.0}, {"branch": 2, "at": "q = (1/7, 1/7, 1/3)", "equivalent_wavevectors": 12, "frequency_cm-1": 63, "speed_km_per_s": 2.7, "lifetime_ps": 13, "percent_of_heat": 1.9}], "heat_capacity_weighted_anharmonic_linewidth_percent_of_frequency": 1.4, "cubic_forces_at_classical_thermal_displacements_percent_of_harmonic": 13, "four_phonon_percent_of_heat_carrying_phonons_scattering": 5, "tunnelling_percent_of_conductivity": 8}, "structure": {"cell": {"a": 5.741, "c": 14.043}, "sites": [["Ba", "2b", 0, 0, 0.25], ["Ba", "4f", "1/3", "2/3", 0.0951], ["Mn", "4f", "1/3", "2/3", 0.6591], ["Zr", "2a", 0, 0, 0], ["O", "6h", 0.5219, 0.0438, 0.25], ["O", "12k", 0.1728, 0.3456, 0.5849]], "relaxed_in": "r²SCAN+U (U = 1.7 eV on Mn)", "starting_structure": "a guess, made by putting other elements into another crystal's structure, and relaxing or resizing it with learned potentials"}, "ground_state": {"method": "r²SCAN+U", "program": "dft", "energy_above_hull_meV_per_atom": 1, "magnetic_order": "antiferromagnetic"}, "notes_on_the_results": {"notes": ["The conductivity would be 5% higher without four-phonon scattering, and unchanged in the relaxation-time approximation.", "Our own correction for the longest sound waves, which phono3py's mesh samples poorly, gives 19% of the conductivity.", "The grains' walls are taken to scatter every phonon. The conductivity in grains includes 0.46 W/(m K) of tunnelling, which was calculated again with the walls' scattering added to the modes' widths. The values by axis within one grain include tunnelling.", "Tunnelling isn't calculated again for the mean values without four-phonon scattering and with one isotope of each element, but is held at 0.46 W/(m K).", "By the fitted force constants, the lowest optical mode at Γ is 68 cm⁻¹, moving the atoms mostly perpendicular to c, with 61% of its kinetic energy on Ba (61% on Ba2), 18% on Zr and 15% on O (14% on O2); and the lowest mode of the waves that double the cell, at A, is 41 cm⁻¹, moving the atoms mostly perpendicular to c, with 58% of its kinetic energy on Ba (41% on Ba2 and 17% on Ba1), 17% on O (12% on O2), 13% on Zr and 12% on Mn. A mode can be low because its atoms are heavy, so these shares needn't show which atom is held most loosely.", "A separate calculation of its harmonic spectrum, by frozen waves, found no imaginary mode at its own wavevectors."]}, "run_times": {"this_property": ["Drawing of randomly displaced supercells: 3 s on 4 vCPUs (AMD EPYC).", "r²SCAN+U single point, 48 runs (spin-polarised): from 23 s (90 atoms, 3 k-points) to 1.7 min (150 atoms, 6 k-points) on 16 vCPUs, summing to 39 min.", "PBEsol+U single point (30 atoms, 32 k-points, spin-polarised): 25 s on 4 vCPUs (AMD EPYC).", "PBEsol+U single point (30 atoms, 147 k-points, spin-polarised): 22 s on 16 vCPUs (AMD EPYC).", "PBEsol+U relaxation (30 atoms, 32 k-points, spin-polarised, 6 steps): 16 s on 16 vCPUs (AMD EPYC).", "PBEsol+U single point with band energies, 2 runs (30 atoms, 147 k-points, spin-polarised): 22 s (bands at 11 k-points) and 46 s (bands at 38 k-points) on 16 vCPUs (AMD EPYC).", "PBEsol+U DFPT permittivity and Born charges with their ground state (30 atoms, 50 k-points, further k-points of its own for the field's response, spin-polarised): 88 s on 16 vCPUs (AMD EPYC).", "phono3py and FourPhonon, phonon Boltzmann transport with three-phonon scattering and randomly sampled four-phonon processes, after a fit of force constants to given forces (30 atoms, 147 three-phonon q-points): 3.0 min on 16 vCPUs (AMD EPYC).", "Together these used 12 vCPU-hours."]}}